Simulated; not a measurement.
{"what": "The least recoil energy that knocks Al off a surface, as in sputtering and in the ion step of plasma atomic layer etching", "surface": "bare amorphous Al₂O₃", "kick": "It's given to the Al atom, along the outward normal.", "series": "Other records change the material, its ending, the modifier, its coverage, the kicked atoms or the angle.", "method": "Born–Oppenheimer molecular dynamics in plane-wave PAW DFT, with r²SCAN in VASP, a cutoff of 400 eV and no dipole correction. It has Γ alone, Gaussian smearing of 0.08 eV, whose free energy it follows, and the PAW files Al, H and O.", "search": "The kicked atoms are given one common velocity, and the rest start still, at 0 K. Velocity Verlet moves them on VASP's forces, with no thermostat and a time step that keeps each move under about 0.1 Å. As bonds stretch, the electrons are solved again from spin-polarised starts, and a lower state is taken. A trial near the threshold then goes back to about where that state became the lower. The energy that it still gains is added to the outward motion of the kicked atoms and their ligands. A trial ends once the leading atom has turned back, or has come clear, with whatever it carries, by 2.5 Å more than the covalent radii's sum and at least 4 Å, or by 0.8 Å less once it's over the whole slab and pulled by under 0.2 eV/Å. One that does neither in 1.6 ps or 700 steps, or that nears the slab's next image, counts as not leaving. One that is clear counts as leaving if it has energy to spare. That is its kinetic energy along the normal, less the binding that remains and the numerical drift of the total energy, of which a hot molecule, or one with atoms that weren't kicked, is charged only its rise's share. The binding comes from the slab and the fragment calculated apart, each neutral and as it stands. Kicks are tried until one that takes it off and one that doesn't lie within 6%. That assumes that a stronger kick never does less, which can fail where the atom runs into others or can take them with it. Where that seemed likely, a weaker kick was tried too.", "limits": "This is one site and one direction, and counts only the first flight. What leaves is taken to be neutral, and the electrons stay in their lowest state that was found. Their total spin is free to change, which a real flight may be too quick for, and would then cost more. There are no vibrations, which would spread the threshold, and no spin–orbit coupling, which would lower it for a heavy open-shell atom. It isn't the ion energy at which sputtering begins, since an ion passes on only part of its energy, and that has to be turned outwards.", "check_against_measurements": "Three thresholds in r²SCAN were checked against electron-beam damage. A threshold's largest part is the energy to free an atom, which was checked by 24 elements' cohesive energies, without zero-point or spin–orbit terms. In r²SCAN those are a mean of 0.36 eV (6%) off, and the differences between elements 0.51 eV (25%), of which 94% have the right sign. The three thresholds meet the marks that were set beforehand, and those differences miss theirs, of 20%. Neither check has a surface of this sort, so it's unchecked.", "slab": "Al₃₆H₆O₅₇, over 111 Å². The slab was cut from a glass that the learned potential PET-MAD-S 1.6 quenched from the melt, and that r²SCAN+rVV10 relaxed to zero stress. Its lower part is held, and carries three split water molecules. That potential placed the water, and annealed the slab, and r²SCAN+rVV10 then chose among several forms. This is one patch of 1.1 nm² of one glass, whose sites differ from each other and from other patches'. Its lattice is r²SCAN+rVV10's, from our DFT code. Its free atoms were relaxed in r²SCAN in VASP, to a largest force of 0.04 eV/Å.", "threshold_in_r²SCAN": {"eV": 14.1, "between_eV": [13.72, 14.17], "found": "where the spare energy vanishes, by interpolation", "the_Al_leaves_just_above_it_as": "AlO"}, "the_kicked_atoms": {"about": "In r²SCAN, before the kick. Bonds are judged by distance, up to 1.25 times the covalent radii's sum, but none is counted between a compound's cations, and only one for an H on a non-metal. Bader's charges scatter by about 0.1 e between like atoms.", "kicked_mass_Da": 27.0, "depth_of_the_Al_under_the_highest_atom_Å": 0.5, "bonds_to_the_rest_Å": {"Al–O": [1.67, 1.68, 1.76]}, "Bader_charges_e": {"the_kicked_Al": 2.43, "mean_of_the_atoms_that_hold_it": {"O": -1.63}}, "the_slab's_gap_on_these_k_points_eV": 4.39}, "frozen_removal_energy": {"about": "The energy to take the kicked atoms far away with every atom frozen, theirs and the slab's, as single points on the r²SCAN structure. The slab and the free atoms are each neutral, and each the lowest that a few starting spins led to. The other methods start from r²SCAN's electronic states, and only rVV10 has long-range dispersion. Nothing relaxes, so it's more than a desorption energy.", "eV": {"r²SCAN": 14.93, "r²SCAN+rVV10": 15.07, "PBEsol": 15.0, "RPBE": 13.5, "HSE06": 14.93}, "the_methods": "agree that it costs energy", "spread_eV": 1.57, "spread_%_of_r²SCAN's": 10.5, "moments_in_r²SCAN_μB": {"free Al": 1, "the slab that is left": 3.0}}, "trials_in_r²SCAN": [{"kick_eV": 11.66, "outcome": "the Al turned back", "after_fs": 74, "steps_calculated": 44, "highest_rise_Å": 2.28, "gained_by_changes_of_spin_state_eV": 0.01, "drift_of_the_total_energy_%_of_the_kick": 0.8}, {"kick_eV": 13.28, "outcome": "the Al turned back", "after_fs": 87, "steps_calculated": 59, "highest_rise_Å": 2.86, "gained_by_changes_of_spin_state_eV": 0.04, "drift_of_the_total_energy_%_of_the_kick": 1.1}, {"kick_eV": 13.72, "outcome": "AlO comes clear, but would fall back", "after_fs": 128, "steps_calculated": 67, "highest_rise_Å": 3.14, "kinetic_energy_along_the_normal_eV": 0.01, "binding_that_remains_eV": 0.33, "spare_eV": -0.39, "gained_by_changes_of_spin_state_eV": 0.05, "drift_of_the_total_energy_%_of_the_kick": 1.0}, {"kick_eV": 14.17, "outcome": "AlO leaves", "after_fs": 115, "steps_calculated": 64, "highest_rise_Å": 3.76, "kinetic_energy_along_the_normal_eV": 0.38, "binding_that_remains_eV": 0.25, "spare_eV": 0.06, "gained_by_changes_of_spin_state_eV": 0.05, "drift_of_the_total_energy_%_of_the_kick": 0.8}, {"kick_eV": 15.13, "outcome": "AlO leaves", "after_fs": 91, "steps_calculated": 64, "highest_rise_Å": 4.28, "kinetic_energy_along_the_normal_eV": 1.45, "binding_that_remains_eV": 0.2, "spare_eV": 1.16, "gained_by_changes_of_spin_state_eV": 0.05, "drift_of_the_total_energy_%_of_the_kick": 0.8}, {"kick_eV": 17.59, "outcome": "AlO leaves", "after_fs": 92, "steps_calculated": 66, "highest_rise_Å": 4.97, "kinetic_energy_along_the_normal_eV": 2.01, "binding_that_remains_eV": 0.16, "spare_eV": 1.81, "gained_by_changes_of_spin_state_eV": 0.02, "drift_of_the_total_energy_%_of_the_kick": 0.3}, {"kick_eV": 18.56, "outcome": "AlO leaves, and is so stretched that it may come apart", "after_fs": 135, "steps_calculated": 83, "highest_rise_Å": 6.66, "kinetic_energy_along_the_normal_eV": 1.26, "binding_that_remains_eV": 0.04, "spare_eV": 1.15, "gained_by_changes_of_spin_state_eV": 0.03, "drift_of_the_total_energy_%_of_the_kick": 0.4}, {"kick_eV": 21.2, "outcome": "Al leaves", "after_fs": 68, "steps_calculated": 66, "highest_rise_Å": 5.54, "kinetic_energy_along_the_normal_eV": 5.35, "binding_that_remains_eV": 1.38, "spare_eV": 3.85, "gained_by_changes_of_spin_state_eV": 0.03, "drift_of_the_total_energy_%_of_the_kick": 0.6}], "the_slowest_flight_that_left": {"about": "In r²SCAN, after the kick of 14.17 eV. The rise, the kinetic energy and the pull are along the normal, for the centre of mass of the kicked atoms with any ligands that hung on them, less any that have broken away. Their moment is that within the PAW spheres, which hold only part of it.", "columns": ["fs", "rise_Å", "kinetic_energy_eV", "the_cell's_potential_energy_eV", "pull_back_eV_per_Å", "moment_μB"], "rows": [[5.43, 0.54, 12.86, 1.27, 4.45, 0.0], [11.34, 1.07, 9.65, 4.14, 7.38, 0.0], [17.16, 1.51, 6.58, 6.7, 6.16, 0.2], [25.95, 2.04, 3.76, 8.91, 4.66, 0.12], [37.96, 2.55, 1.69, 10.51, 3.65, 0.06], [59.22, 3.03, 0.57, 11.58, -4.37, 0.22], [82.25, 3.5, 0.14, 11.79, 3.04, 0.1]], "hardest_pull_eV_per_Å": 7.78, "at_a_rise_of_Å": 1.25, "as_AlO_comes_clear": {"angle_from_the_normal_deg": 24, "kinetic_energy_of_its_sideways_motion_eV": 0.07, "kinetic_energy_of_its_rotation_and_vibration_eV": 0.21, "kinetic_energy_of_the_slab_eV": 1.22, "largest_move_of_an_atom_of_the_slab_Å": 1.77}}, "least_energy_of_a_particle_that_could_give_the_kick": {"about": "By the kinematics of one elastic head-on collision, from the r²SCAN threshold. They hold only for one direct hit from behind the atom, as by an electron that has crossed a thin foil, and aren't thresholds for a plasma's ions.", "an_ion_eV": {"He": 31.4, "Ne": 14.4, "Ar": 14.7, "Kr": 19.1, "Xe": 24.9}, "an_electron_keV": 151.0}, "tests_of_the_method": {"The frozen removal energy in r²SCAN on a shifted 2×2 mesh": {"eV": 14.93, "difference_eV": 0.0, "difference_%": 0.0}}, "structure": {"about": "In Å, with atoms counted from 0.", "cell": [[10.363, 0.0, 0.0], [-0.074, 10.699, 0.0], [0.0, 0.0, 24.1]], "symbols": ["Al", "Al", "O", "O", "O", "Al", "O", "Al", "O", "O", "O", "Al", "O", "O", "O", "Al", "O", "Al", "Al", "Al", "Al", "O", "O", "O", "O", "Al", "O", "O", "O", "Al", "O", "Al", "O", "Al", "Al", "O", "O", "O", "O", "Al", "Al", "O", "Al", "O", "O", "O", "O", "O", "Al", "O", "Al", "O", "O", "Al", "Al", "O", "O", "Al", "O", "Al", "O", "Al", "Al", "O", "Al", "O", "O", "Al", "O", "O", "O", "Al", "Al", "O", "Al", "O", "O", "O", "O", "Al", "O", "O", "Al", "Al", "O", "O", "O", "Al", "Al", "O", "O", "H", "H", "O", "H", "H", "O", "H", "H"], "positions": [[1.776, 5.05, 4.104], [1.059, 2.227, 4.485], [7.309, 9.059, 3.923], [9.895, 2.857, 3.856], [2.843, 6.349, 4.106], [8.641, 10.293, 4.097], [2.407, 3.369, 4.13], [9.449, 4.684, 4.081], [7.394, 1.112, 4.008], [9.609, 8.793, 4.656], [0.419, 4.942, 5.326], [3.141, 7.388, 5.432], [5.21, 2.731, 4.013], [3.776, 9.044, 5.201], [1.708, 0.529, 4.281], [8.071, 7.672, 4.858], [9.387, 0.712, 5.424], [8.473, 2.212, 4.85], [3.864, 3.176, 5.336], [5.698, 9.097, 4.78], [2.936, 10.63, 5.5], [1.593, 7.613, 6.329], [4.031, 1.361, 5.509], [7.882, 4.029, 4.639], [8.667, 6.339, 3.703], [10.305, 8.272, 6.16], [9.011, 7.104, 6.36], [6.329, 7.542, 5.528], [4.096, 6.629, 6.674], [0.954, 4.024, 6.782], [0.801, 2.328, 6.245], [0.226, 0.58, 6.739], [2.728, 4.054, 6.619], [5.694, 1.061, 4.626], [6.879, 4.149, 6.114], [1.936, 10.629, 6.955], [9.971, 9.604, 7.252], [5.972, 10.427, 5.972], [5.134, 4.168, 6.174], [8.94, 6.031, 7.782], [1.844, 7.187, 8.061], [10.147, 4.62, 8.005], [5.875, 6.843, 7.183], [7.274, 5.504, 7.122], [5.208, 5.952, 8.648], [2.461, 5.635, 8.629], [7.605, 2.534, 6.503], [9.78, 1.365, 8.181], [4.009, 4.947, 7.604], [0.12, 7.361, 8.536], [5.89, 10.108, 7.681], [2.35, 1.483, 9.235], [4.573, 3.488, 8.721], [9.88, 4.623, 9.892], [2.53, 10.359, 8.694], [8.536, 5.842, 9.513], [2.55, 8.521, 8.957], [10.086, 9.042, 8.918], [6.297, 8.393, 8.15], [8.094, 1.825, 7.999], [0.7, 5.584, 10.807], [5.924, 3.265, 9.87], [0.598, 1.372, 9.527], [4.403, 10.534, 8.562], [5.124, 6.056, 10.372], [0.77, 10.313, 9.56], [7.579, 2.78, 9.427], [3.498, 2.629, 9.847], [2.949, 3.866, 10.87], [8.55, 9.051, 9.794], [8.768, 6.794, 12.119], [6.905, 8.341, 9.831], [2.707, 8.369, 10.781], [7.261, 0.355, 8.477], [8.733, 2.619, 10.887], [3.532, 6.703, 10.906], [8.685, 0.959, 11.197], [6.448, 7.079, 10.866], [0.0, 2.872, 10.196], [2.389, 5.386, 10.399], [6.085, 4.655, 10.939], [1.194, 8.136, 11.57], [4.852, 0.041, 10.345], [7.794, 10.625, 10.149], [3.442, 9.912, 10.99], [5.001, 1.804, 10.53], [6.28, 9.86, 10.599], [-0.015, 6.976, 11.622], [7.716, 5.729, 11.162], [8.694, 4.232, 11.414], [0.467, 5.129, 2.828], [0.559, 4.656, 2.0], [9.216, 6.821, 3.071], [5.081, 10.394, 3.52], [5.632, 10.403, 2.731], [5.85, 3.325, 3.611], [9.748, 10.666, 2.761], [9.607, 0.713, 2.198], [1.074, 0.032, 3.696]], "held_atoms": [0, 1, 2, 3, 4, 5, 6, 7, 8, 9, 10, 11, 12, 13, 14, 15, 16, 17, 18, 19, 20, 21, 22, 23, 24, 25, 26, 27, 28, 29, 30, 31, 32, 33, 34, 35, 36, 37, 38, 42, 43, 46, 48, 90, 91, 92, 93, 94, 95, 96, 97, 98], "kicked_atoms": [87], "direction_of_the_kick": [0, 0, 1], "moves_of_over_0.2_Å_by_the_end_of_the_trial_at_14.17_eV": {"Al 40": [-0.17, -0.12, 0.13], "Al 53": [0.27, 0.28, 0.11], "Al 54": [-0.2, -0.09, 0.14], "O 56": [-0.32, -0.12, 0.34], "O 60": [0.28, 0.36, -0.2], "O 63": [-0.14, -0.28, 0.09], "O 70": [0.18, -0.73, 2.53], "Al 72": [0.16, -0.13, 0.4], "O 73": [-0.17, 0.14, 0.07], "O 75": [0.16, -0.08, 0.11], "O 77": [0.23, -0.13, 0.09], "O 81": [1.23, 0.19, 1.26], "Al 87": [-0.45, 0.49, 3.76], "Al 88": [-0.15, -0.31, -0.3], "O 89": [0.07, 0.17, 0.14]}}, "run_times": ["r²SCAN relaxation in VASP (99 atoms): 562 s on 16 vCPUs (AMD EPYC).", "single point in VASP (r²SCAN), 10 runs (97 to 99 atoms): 87 to 1,697 s each on 16 vCPUs (AMD EPYC).", "single points of a free atom or molecule in VASP, in several spin states (r²SCAN), 6 runs (1 to 2 atoms): 30 to 97 s each on 16 vCPUs (AMD EPYC, Intel Xeon).", "a leg of a r²SCAN trajectory in VASP, 24 runs (99 atoms): 878 to 5,390 s each on 16 vCPUs (AMD EPYC, Intel Xeon).", "single points in VASP (r²SCAN, r²SCAN+rVV10, PBEsol, RPBE), 2 runs (98 to 99 atoms): 164 to 689 s each on 16 vCPUs (AMD EPYC).", "single points of a free atom or molecule in VASP, in several spin states (r²SCAN, r²SCAN+rVV10, PBEsol, RPBE) (1 atoms): 40 s on 16 vCPUs (AMD EPYC).", "r²SCAN single point in VASP, with Bader's charges by critic2 (99 atoms): 93 s on 16 vCPUs (AMD EPYC).", "single points in VASP (r²SCAN, HSE06), 2 runs (98 to 99 atoms): 328 to 1,564 s each on 16 vCPUs (AMD EPYC).", "single points of a free atom or molecule in VASP, in several spin states (r²SCAN, HSE06) (1 atoms): 40 s on 16 vCPUs (AMD EPYC)."]}